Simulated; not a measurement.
{"formula": "CaIr5P2", "space_group": "Immm", "property": "electric field gradients and quadrupole couplings", "method": {"name": "r²SCAN", "program": "dft", "known_error": "These runs use's own PAW data, which differ from the ground state's."}, "notes": ["The gradients are for atoms at rest. Vzz is the tensor's principal value of largest size. A coupling is the size of eQVzz/h, for the isotope's tabulated quadrupole moment Q (Stone, IAEA, INDC(NDS)-0833, 2021). A site's number counts its element's sites in the structure's order.", "Spin–orbit coupling is left out, which can move the gradients at and beside Ir. In our tests it moved some heavy elements' by next to nothing, and Bi's in Bi₂Se₃ by over half."], "caution": "Some of these results are doubtful; see the notes after them.", "structure": {"cell": {"a": 3.915, "b": 6.809, "c": 9.3}, "sites": [["Ca", "2a", 0, 0, 0], ["Ir", "2d", 0.5, 0, 0.5], ["Ir", "8l", 0, 0.2035, 0.351], ["P", "4j", 0.5, 0, 0.2534]], "relaxed_in": "r²SCAN", "starting_structure": "a calculated one from the Alexandria database"}, "values": {"sites": {"Ca": {"Vzz_1e21_V_per_m2": 2.3, "asymmetry": 0.3, "isotope": "43Ca", "quadrupole_coupling_size_MHz": 2.27, "highest_NQR_line_MHz": 0.482}, "Ir1": {"Vzz_1e21_V_per_m2": 14.8, "asymmetry": 0.23, "Vzz_axis": "along b", "isotope": "191Ir", "quadrupole_coupling_size_MHz": 292, "highest_NQR_line_MHz": 147}, "Ir2": {"Vzz_1e21_V_per_m2": -12.5, "asymmetry": 0.54, "Vzz_axis": "towards a neighbouring P", "isotope": "191Ir", "quadrupole_coupling_size_MHz": 247, "highest_NQR_line_MHz": 130}, "P": {"Vzz_1e21_V_per_m2": 6.58, "asymmetry": 0.27}}}, "ground_state": {"method": "r²SCAN", "program": "dft", "energy_above_hull_meV_per_atom": 58, "magnetic_order": "none"}, "notes_on_the_results": {"notes": ["By Löwdin's projections in the DFT code, Ir1's d orbitals hold 8.01 electrons, and dxy + dx²−y² − (dxz + dyz)/2 − dz² is −0.18, with z along the axis of Vzz; Ir2's d orbitals hold 8.06 electrons, and dxy + dx²−y² − (dxz + dyz)/2 − dz² is +0.14, with z along the axis of Vzz. These counts move charge from anions to cations, so they compare only between sites with like neighbours, and to about 0.03 electron. A positive imbalance makes Vzz more positive, but uneven p orbitals, which aren't counted, often outweigh it.", "The gradient at Ir1 and Ir2 is less sure than the known error says.", "At Ca and P, a coarser mesh of k-points may change the gradient by up to a quarter, or by 0.04 × 10²¹ V/m² where it is small."]}, "run_times": {"this_property": ["r²SCAN single point with electric field gradients (8 atoms, 3,600 k-points): 3.6 min on 4 vCPUs (Intel Xeon).", "r²SCAN single point with electric field gradients on a coarser k-mesh as a check (8 atoms, 1,536 k-points): 66 s on 4 vCPUs (Intel Xeon).", "r²SCAN single point (8 atoms, 720 k-points): 31 s on 4 vCPUs (AMD EPYC).", "Together these used 21 vCPU-minutes."]}}